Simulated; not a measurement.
{"formula": "Sc9In2Al", "space_group": "P4/mmm", "property": "Bader charges", "method": {"name": "r²SCAN, with Bader's analysis of the density", "program": "our DFT code", "known_error": "In our tests on over 100 crystals, our DFT code's and VASP's mean charges of an element differed by 0.01 e in the median, and by about 0.3 e at most, in perchlorates, where our DFT code's match a calculation with all the electrons."}, "notes": ["A Bader charge is not an oxidation state: in a salt it's usually smaller, and in an alloy it also counts how the atoms share the space.", "Our own script averages the atoms' charges, and gives any maximum of the density on a bond between two like atoms of a non-metal or metalloid to those atoms.", "Electrons between the atoms, as in an electride, count as an atom's unless the density has a maximum there.", "The remaining notes are on the crystal's structure and ground state.", "r²SCAN can give a metal moments that are too large, or that the real one lacks, and can choose the wrong order."], "caution": "Some of these results are doubtful; see the notes after them.", "values": {"mean_charges_e": {"Sc": null, "In": -2.42, "Al": -2.4}, "mean_basin_volumes_Å3": {"Sc": 16.4, "In": 40.1, "Al": 37.5}, "electrons_outside_the_atoms_per_formula_unit": null}, "structure": {"cell": {"a": 4.498, "c": 13.493}, "sites": [["Sc", "1a", 0, 0, 0], ["Sc", "2e", 0, 0.5, 0.5], ["Sc", "2g", 0, 0, 0.3319], ["Sc", "4i", 0, 0.5, 0.1623], ["In", "2h", 0.5, 0.5, 0.3317], ["Al", "1c", 0.5, 0.5, 0]], "relaxed_in": "r²SCAN", "starting_structure": "a calculated one from the Alexandria database"}, "ground_state": {"method": "r²SCAN", "program": "our DFT code", "energy_above_hull_meV_per_atom": 24, "magnetic_order": "ferromagnetic"}, "notes_on_the_results": {"notes": ["The density has maxima away from the nuclei, whose 1.02 electrons per formula unit belong to no atom.", "Some are so faint that a small change of the density could remove them. Sc has +0.92 e with them and about +0.80 without, so its charge is not settled.", "The basins leave out 3% of the cell, where the density is under 0.001 electrons per bohr³ or belongs to no atom."]}, "run_times": {"this_property": ["Our DFT code, r²SCAN single point with Bader charges (12 atoms, 324 k-points, spin-polarised): 38 s on 16 vCPUs (AMD EPYC)."]}}